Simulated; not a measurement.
{"formula": "Na2BiInTe4", "space_group": "P2/m", "property": "effective masses", "method": {"name": "r²SCAN+rVV10 without spin–orbit coupling or phonons, as the bare bands' conductivity masses, averaged over each edge's carriers at 300 K", "program": "The DFT code and BoltzTraP2 26.3.1", "known_error": "In our tests against HSE06 with spin–orbit coupling, r²SCAN's mean masses were 8% off for the electrons of 12 semiconductors and 13% off for the holes of nine, which were mostly too light."}, "notes": ["A carrier's mass is the harmonic mean over directions.", "The distance to the next band is the least at one k-point, among the states within 0.1 eV of the edge.", "Spin–orbit coupling on its heavy atoms can change the masses markedly.", "Coordinates of k are in the reciprocal axes of the conventional cell.", "The remaining notes are on the crystal's structure and ground state.", "Without spin–orbit coupling, the gap in r²SCAN+rVV10 of a compound of Pb, Bi or Po can be far wider than the real one, as it is in PbTe and Bi₂Te₃."], "structure": {"cell": {"a": 7.561, "b": 4.365, "c": 7.93, "beta": 108.44}, "sites": [["Na", "1a", 0, 0, 0], ["Na", "1e", 0.5, 0.5, 0], ["Bi", "1f", 0, 0.5, 0.5], ["In", "1g", 0.5, 0, 0.5], ["Te", "2m", 0.2557, 0, 0.7363], ["Te", "2n", 0.2689, 0.5, 0.2722]], "relaxed_in": "r²SCAN+rVV10", "starting_structure": "a calculated one from the Alexandria database"}, "values": {"electron_mass_mₑ": 0.3, "electron_masses_by_direction_mₑ": {"at 20° from a": 0.25, "along b": 0.31, "at 20° from the normal to the ab plane": 0.39}, "electron_density_of_states_mass_mₑ": 0.3, "effective_density_of_conduction_states_at_300_K_per_cm3": 4.2e+18, "conduction_bottom_at": "zone-boundary point k = (0.5, 0.5, −0.5)", "distance_to_the_next_conduction_band_eV": 1.97, "hole_mass_mₑ": 0.64, "hole_masses_by_direction_mₑ": {"along b": 0.37, "at 2° from the normal to the bc plane": 0.66, "at 2° from c": 2.1}, "hole_density_of_states_mass_mₑ": 1.6, "effective_density_of_valence_states_at_300_K_per_cm3": 4.8e+19, "valence_top_at": "near k = (0.49, 0.15, 0.01)", "distance_to_the_next_valence_band_eV": 0.25}, "ground_state": {"method": "r²SCAN+rVV10", "program": "dft", "energy_above_hull_meV_per_atom": 22, "magnetic_order": "none"}, "run_times": {"this_property": ["r²SCAN+rVV10 single point with band energies, 5 runs (8 atoms, 100 k-points): from 9 s (bands at 320 k-points) to 18 s (bands at 281 k-points) on 16 vCPUs, summing to 69 s.", "r²SCAN+rVV10 single point with band energies (8 atoms, 100 k-points, bands at 1 k-point): 14 s on 4 vCPUs (Intel Xeon).", "BoltzTraP2, band interpolation and Boltzmann transport (8 atoms, 4 bands, 564 irreducible k-points): 6 s on 4 vCPUs (AMD EPYC).", "Together these used 20 vCPU-minutes."]}}